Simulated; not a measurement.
{"title": "H₂O breaking the last Si–Si back bond of (*Si)Si(OH)₃, on Si₀.₅Ge₀.₅(100)-(2×1), with one H on each dimer atom (after 2 H₂O), at site 2", "sort": "cleavage of the last back bond", "process": "chemical etching, by neutral molecules or atoms in a vacuum, with no ions, light or solvent", "equation": "(*Si)Si(OH)₃ + H₂O(g) → *SiH + Si(OH)₄(g)", "notation": "A star marks an atom that is bound to the rest of the solid, a dot a dangling bond, and (g) one molecule or atom in the gas.", "surface": "Si₀.₅Ge₀.₅(100)-(2×1), with one H on each dimer atom. On the reacting Si atom, OH took the place of H. The surface had already been through (*Ge)(*GeH)(*Si)Si(OH) + H₂O(g) → (*Ge)(*Si)Si(OH)₂ + *GeH₂. Then came (*Ge)(*Si)Si(OH)₂ + H₂O(g) → (*Si)Si(OH)₃ + *GeH. Each earlier step gave the lowest such product that a search found, whatever its barrier.", "molecules": ["H₂O, water"], "series": [{"series": "A molecule breaks one of a surface atom's bonds (the etchant: H₂O; the surface: Si₀.₅Ge₀.₅(100)-(2×1), with one H on each dimer atom; the site: 2; the bond: to *Si (a back bond); the atom's end groups: (OH)₃; the atom's bonds to the solid: 1; the earlier steps: 2 × H₂O)", "what_changes": "the proton's relay", "here": "none"}, {"series": "A molecule breaks one of a surface atom's bonds (the etchant: H₂O; the proton's relay: none; the atom's end groups: (OH)₃; the atom's bonds to the solid: 1; the earlier steps: 2 × H₂O; the kind of bond: one to the solid)", "what_changes": "the surface and its site", "here": "Si₀.₅Ge₀.₅(100)-(2×1), with one H on each dimer atom; site 2; (*Si)Si(OH)₃; bond to *Si (a back bond)"}, {"series": "A molecule breaks one of a surface atom's bonds (the etchant: H₂O; the proton's relay: none; the surface: Si₀.₅Ge₀.₅(100)-(2×1), with one H on each dimer atom; the site: 2; the atom's end groups at first: (OH); the kind of bond: one to the solid; the earlier steps' gas: H₂O)", "what_changes": "the number of earlier steps on that atom, and where an atom has unlike bonds the one that breaks", "here": "2, (*Si)Si(OH)₃, bond to *Si (a back bond)"}], "method": {"slab": "The slab was cut from the bulk crystal, with 7 atomic layers and an H-capped back. The lowest 2 layers and their H are held. For this record DFT relaxed all but the 32 held atoms of the slab's 87 (Ge₂₈Si₂₈H₂₈O₃), in a periodic cell of 11.07 by 11.07 Å at 90° (1.22 nm²) that is 27.5 Å high. The cell's sides and the held atoms' places were set beforehand, with our DFT code, another plane-wave PAW code.", "dft": "Plane-wave PAW DFT in VASP 6.6.1, with a cutoff of 500 eV, a 2×2 mesh of k-points shifted from Γ by 0.5 and 0.5 of a step, Gaussian smearing of 0.01 eV and a dipole correction. Each gas is one molecule in a box, at the same cutoff. The PAW datasets are VASP's Ge_GW, H_GW, O_GW_new and Si, whose projectors are applied in real space on slabs. Structures were converged on r²SCAN+rVV10's own forces, to 0.03 eV/Å unless a doubt says otherwise, by our optimiser, in which a learned potential only chooses the next point. Each energy is then a single point from a fresh start, with its total moment held at a whole number. Where a closed shell on a slab had orbitals that polarise easily, or a narrow gap, a start with opposed moments was tried too, and a triplet if that won, if the gap was narrow or, in r²SCAN+rVV10, if one atom had filled and empty levels close together. A molecule with a small gap was tried at other total moments. Other methods began from r²SCAN+rVV10's moments, and on a slab kept an open shell's total. The lowest state is given, and that search can miss a lower one. The values in HSE06-D3(BJ), rev-vdW-DF2 and RPBE are such single points on r²SCAN+rVV10's structures, and not those methods' own minima or saddles. RPBE has no dispersion term, so can put a state that dispersion binds, as it does a large adsorbed molecule, far too high. Short launches in RPBE start each run, seed its spins, and print the charges of r²SCAN+rVV10's orbitals, which they then hold still. Their energies and forces, of which VASP can warn, aren't used. HSE06's exact exchange is on VASP's coarser grid (PRECFOCK = Fast), which by an estimate puts about 1% of such cases off by 0.02 to 0.05 eV, or over 10% of a small value.", "search": "Paths were searched with the potential PET-MAD (PET-MAD-S 1.6, learned from r²SCAN without spin), with D3(BJ) added. From 1 choice of reacting atoms it relaxed 103 poses with the bonds half made, tried to climb from 10 of them to saddles, and drove the bonds from 10 other starts, and found 14 paths, repeats included. 4 of the lowest paths were then tried in DFT. The record gives one that runs downhill from the gas if there is one, and otherwise the lowest, preferring those without side reactions. Each saddle has a negative curvature in DFT, and was followed down on both sides. A lower path, or another reaction altogether, may exist. Any barrier between the gas and the path's start wasn't searched for in DFT. Beside those counts, a second search from 27 new starts, with another learned potential, offered DFT no further path. The lowest product was also sought by a second search, from new starts.", "clusters": "A value “on a cluster” is the slab's in HSE06-D3(BJ), plus the named method's less HSE06-D3(BJ)'s on H14GeO4Si4, which is cut from each structure around the reacting atoms, with H on its 8 cut bonds. A gas is its own cluster. Those runs are PySCF's, all-electron and scalar-relativistic (X2C), with density fitting and no counterpoise correction. The functionals are in x2c-TZVPPall with added diffuse functions, and the VV10 and rVV10 terms are evaluated on densities that were converged without them. CCSD(T) is on restricted Hartree–Fock orbitals in x2c-TZVPPall, with a frozen core, and without the empty natural orbitals that MP2 and HSE06 hardly fill. MP2 adds those orbitals and the step to x2c-QZVPPall with diffuse functions, without extrapolating. Whatever the cluster leaves out, such as most of a molecule's binding by dispersion, stays the hybrid's. As a test of the cut, the change from r²SCAN+rVV10 to HSE06-D3(BJ) in the barrier differs by 0.04 eV between cluster and slab, or 3% of that value. In six steps of deposition, ωB97M-V's values on a cluster lay a mean 0.07 eV (6%) from its values on the whole slab in our DFT code, mostly binding more, and 0.19 eV (25%) for one adsorption.", "zero_point_terms": "They are harmonic, from the vibrations of 15 atoms at and around the reacting bonds, with all the others held. DFT's are from central differences of 0.03 Å, which soften the turning of an X–H, so that a free H₂'s or HF's reads up to about 200i cm⁻¹. "}, "known_errors": ["Where 17 saddles from the same search were set against experiments, mostly for small molecules on silicon and metals, r²SCAN+rVV10's energy from the gas was off by 0.38 eV on average (70% of their mean size), and too low in 16. Against seven measured activation energies of eliminations from silanes, halodisilanes and germanes in the gas, r²SCAN+rVV10 with zero-point terms was off by 0.18 eV on average (8%), and missed our mark on the changes between like reactions (0.28 eV off, or about 100% of their mean size). On those molecules ωB97M-V (7%) and CCSD(T) (5%) met our marks. The highest step of one atom's removal didn't predict the measured activation energies of eight whole etches of Si and SiO₂, and missed our mark. Three of those, all by halogens or their atoms, had a stage for which no path to a stable product was found, and the other five were off by 0.8 eV on average (about 80%). These checks, and any counts of repeated searches, are from calculations in our DFT code, another code. The quickest 26 of 28 steps that were searched afresh in both codes had the same sort of outcome, though in one a search found only a part of the path. Their r²SCAN+rVV10 barriers and other energies differed by a mean 0.018 eV (under 2%), and by at most 0.05 eV but for two reaction energies (0.13 and 0.28 eV), whose searches probably found different products. The other 2 weren't compared.", "In a random 44 steps with a whole barrier, a harder search from another seed moved that by a mean 0.04 eV (3%), and lowered no highest saddle by over 0.05 eV, but in two it found only a barrier 0.3 or 0.5 eV (5 or 48%) higher. Of eight with a partial or stray path, it lowered one by 1.05 eV (75% of those barriers' mean). Of 11 with no barrier, it gave a saddle in one. ", "Energies are electronic ones, extrapolated to no smearing, with no zero-point, thermal or entropy terms and no spin–orbit coupling. They hold for this slab and coverage, and the slab's size wasn't varied for this case.", "A surface that earlier steps prepared may not be in its lowest form. ", "The earlier steps leave the group in a pit, where its neighbours' new atoms can press on it, and its leaving relieves that strain. "], "doubts": ["The alloy is one random arrangement, with each layer half Ge and every dimer Si–Ge, whereas Ge gathers at a real face."], "reacting_bonds": {"mechanism_searched": "The reacting Si atom gains OH, and the Si atom from which it parts gains H.", "site_and_mechanism": "directly", "bonds_to_form": ["Si49–O88", "Si42–H89"], "bonds_to_break": ["O88–H89", "Si49–Si42"]}, "outcome": "One saddle was found on the path.", "values": [{"quantity": "barrier", "definition": "The energy of the saddle less that of the adsorbed complex. The path itself starts 0.03 eV above the latter, and no barrier between those two was calculated.", "eV": {"r²SCAN+rVV10": 1.49, "CCSD(T) on a cluster": 1.57, "HSE06-D3(BJ)": 1.5, "rev-vdW-DF2": 1.4, "RPBE": 1.41, "ωB97M-V on a cluster": 1.47}, "agreement": "The slab's 3 methods with dispersion span 0.10 eV, or 7% of r²SCAN+rVV10's value.", "zero_point_term_to_add_eV": {"r²SCAN+rVV10": 0.0}}, {"quantity": "saddle's energy from the gas", "definition": "The energy of the saddle less that of the reactants apart. It's negative where the saddle lies below the gas's level.", "eV": {"r²SCAN+rVV10": 1.0, "CCSD(T) on a cluster": 1.16, "HSE06-D3(BJ)": 1.07, "rev-vdW-DF2": 0.96, "RPBE": 1.25, "ωB97M-V on a cluster": 1.05}, "agreement": "The slab's 3 methods with dispersion agree on the sign, and span 0.11 eV, or 11% of r²SCAN+rVV10's value. RPBE, without dispersion, has the same sign as r²SCAN+rVV10.", "zero_point_term_to_add_eV": {"r²SCAN+rVV10": 0.1}}, {"quantity": "reverse barrier", "definition": "The energy of the saddle less that of the path's end.", "eV": {"r²SCAN+rVV10": 2.58, "CCSD(T) on a cluster": 2.77, "HSE06-D3(BJ)": 2.49, "rev-vdW-DF2": 2.37, "RPBE": 2.68, "ωB97M-V on a cluster": 2.68}, "agreement": "The slab's 3 methods with dispersion span 0.21 eV, or 8% of r²SCAN+rVV10's value.", "zero_point_term_to_add_eV": {"r²SCAN+rVV10": 0.1}}, {"quantity": "adsorption energy", "definition": "The energy of the adsorbed complex less that of the reactants apart. It's negative where the gas binds, before it reacts. Only places near the reacting sites were searched.", "eV": {"r²SCAN+rVV10": -0.49, "CCSD(T) on a cluster": -0.41, "HSE06-D3(BJ)": -0.43, "rev-vdW-DF2": -0.44, "RPBE": -0.16, "ωB97M-V on a cluster": -0.43}, "agreement": "The slab's 3 methods with dispersion agree on the sign, and span 0.06 eV, or 12% of r²SCAN+rVV10's value. RPBE, without dispersion, has the same sign as r²SCAN+rVV10.", "zero_point_term_to_add_eV": {"r²SCAN+rVV10": 0.1}}, {"quantity": "reaction energy", "definition": "The energy of the products apart less that of the reactants apart. It's negative where the step releases energy. The surface after was relaxed from this path's end, and may not be in its lowest form.", "eV": {"r²SCAN+rVV10": -1.14, "CCSD(T) on a cluster": -1.14, "HSE06-D3(BJ)": -0.93, "rev-vdW-DF2": -0.98, "RPBE": -1.7, "ωB97M-V on a cluster": -1.14}, "agreement": "The slab's 3 methods with dispersion agree on the sign, and span 0.21 eV, or 18% of r²SCAN+rVV10's value. RPBE, without dispersion, has the same sign as r²SCAN+rVV10.", "zero_point_term_to_add_eV": {"r²SCAN+rVV10": -0.01}}, {"quantity": "reaction energy before anything leaves", "definition": "The energy of the path's end less that of the reactants apart.", "eV": {"r²SCAN+rVV10": -1.58, "CCSD(T) on a cluster": -1.61, "HSE06-D3(BJ)": -1.42, "rev-vdW-DF2": -1.41, "RPBE": -1.43, "ωB97M-V on a cluster": -1.63}, "agreement": "The slab's 3 methods with dispersion agree on the sign, and span 0.17 eV, or 11% of r²SCAN+rVV10's value. RPBE, without dispersion, has the same sign as r²SCAN+rVV10.", "zero_point_term_to_add_eV": {"r²SCAN+rVV10": 0.0}}, {"quantity": "desorption energy of what leaves", "definition": "The energy of the products apart less that of the path's end. It includes the surface's relaxation afterwards, and no barrier to it was searched for.", "eV": {"r²SCAN+rVV10": 0.44, "CCSD(T) on a cluster": 0.46, "HSE06-D3(BJ)": 0.49, "rev-vdW-DF2": 0.42, "RPBE": -0.27, "ωB97M-V on a cluster": 0.49}, "agreement": "The slab's 3 methods with dispersion agree on the sign, and span 0.07 eV, or 16% of r²SCAN+rVV10's value. RPBE, without dispersion, has the opposite sign to r²SCAN+rVV10.", "zero_point_term_to_add_eV": {"r²SCAN+rVV10": -0.01}}], "rate_constants": {"about": "log₁₀ of rates in s⁻¹ over one saddle at one site, by harmonic transition-state theory. Each takes its method's energies, and r²SCAN+rVV10's quantum vibrations of the atoms that the zero-point terms cover, with those under 50 cm⁻¹ raised to that. The spread is that of the methods with dispersion. It isn't the whole error, since tunnelling, other paths, anharmonic motion and the other atoms' entropy are left out. None is given where a barrier is too low for the theory, or from a molecule that the method binds by under 3kT. They haven't been checked against measurements, and aren't rates of growth or etching.", "tables": [{"of": "From the gas over the saddle. It's for a free site and an ideal gas at 1 Torr, and holds while adsorbed molecules mostly desorb again. None is given where they would mostly fill the site.", "rates": [{"celsius": 25, "log10_per_second": {"r²SCAN+rVV10": -16.4, "CCSD(T) on a cluster": -19.1, "HSE06-D3(BJ)": -17.5, "rev-vdW-DF2": -15.7, "RPBE": -20.6, "ωB97M-V on a cluster": -17.1}, "spread_in_decades": 3.4}, {"celsius": 250, "log10_per_second": {"r²SCAN+rVV10": -8.7, "CCSD(T) on a cluster": -10.3, "HSE06-D3(BJ)": -9.3, "rev-vdW-DF2": -8.3, "RPBE": -11.1, "ωB97M-V on a cluster": -9.2}, "spread_in_decades": 2.0}, {"celsius": 600, "log10_per_second": {"r²SCAN+rVV10": -4.6, "CCSD(T) on a cluster": -5.5, "HSE06-D3(BJ)": -5.0, "rev-vdW-DF2": -4.3, "RPBE": -6.0, "ωB97M-V on a cluster": -4.8}, "spread_in_decades": 1.2}]}, {"of": "From the adsorbed complex over the saddle. The molecule can desorb instead, so this doesn't rank gases by how readily they react.", "rates": [{"celsius": 25, "log10_per_second": {"r²SCAN+rVV10": -13.3, "CCSD(T) on a cluster": -14.8, "HSE06-D3(BJ)": -13.5, "rev-vdW-DF2": -11.8, "RPBE": null, "ωB97M-V on a cluster": -13.1}, "spread_in_decades": 3.0}, {"celsius": 250, "log10_per_second": {"r²SCAN+rVV10": -2.7, "CCSD(T) on a cluster": -3.5, "HSE06-D3(BJ)": -2.8, "rev-vdW-DF2": -1.8, "RPBE": null, "ωB97M-V on a cluster": -2.6}, "spread_in_decades": 1.7}, {"celsius": 600, "log10_per_second": {"r²SCAN+rVV10": 2.9, "CCSD(T) on a cluster": 2.4, "HSE06-D3(BJ)": 2.8, "rev-vdW-DF2": 3.4, "RPBE": null, "ωB97M-V on a cluster": 3.0}, "spread_in_decades": 1.0}]}, {"of": "Backwards from the path's end over the saddle. The molecule can desorb instead, so this doesn't rank gases by how readily they react.", "rates": [{"celsius": 25, "log10_per_second": {"r²SCAN+rVV10": -34.1, "CCSD(T) on a cluster": -37.3, "HSE06-D3(BJ)": -32.5, "rev-vdW-DF2": -30.5, "RPBE": null, "ωB97M-V on a cluster": -35.7}, "spread_in_decades": 6.8}, {"celsius": 250, "log10_per_second": {"r²SCAN+rVV10": -14.9, "CCSD(T) on a cluster": -16.7, "HSE06-D3(BJ)": -14.0, "rev-vdW-DF2": -12.8, "RPBE": null, "ωB97M-V on a cluster": -15.8}, "spread_in_decades": 3.9}, {"celsius": 600, "log10_per_second": {"r²SCAN+rVV10": -4.8, "CCSD(T) on a cluster": -5.9, "HSE06-D3(BJ)": -4.2, "rev-vdW-DF2": -3.5, "RPBE": null, "ωB97M-V on a cluster": -5.3}, "spread_in_decades": 2.4}]}]}, "notes": ["A separate search over sites and conformers found no product of this equation alone that lies more than 0.05 eV below this path's."], "states": {"about": "All of these are r²SCAN+rVV10's, unless a key names another method. An atom's number is its place in the cell, and a bonded neighbour is any atom within about 1.3 times the sum of the covalent radii, which at a saddle can be a mere contact. Energies count from the surface before the step, with any arriving gas far away. An imaginary wavenumber is from DFT's curvature along a direction that the optimiser's model gave, so its size is roughly a lower limit. Stiff vibrations are the harmonic ones above 1300 cm⁻¹, of the atoms around the reacting bonds alone. A slab's gap and edges are those of the whole thin slab at its k-points, surface states and underside included, so they aren't the material's own. Those points omit Γ, so they can overstate even the slab's gap, and serve only to compare states. Where a molecule has no bound empty level, its LUMO is a state of its box. The dipole is the whole cell's, and is positive where its positive end is on top. Bader's charges are left out where their basins were doubtful, and on a slab with covalent bonds between like atoms, where their signs can mislead. Hirshfeld's are on another scale, and are usually several times smaller. ", "in_order": [{"state": "the surface before the step", "is": "a minimum", "lengths_Å": {"Si49–Si42": 2.36}, "stiff_vibrations_per_cm": [2045, 3705, 3708, 3798], "bonded_neighbours_Å": {"Si42": "Si49 2.36, Si34 2.37, Si37 2.40, Ge50 2.42", "Si49": "O85 1.63, O80 1.64, O82 1.65, Si42 2.36"}, "hirshfeld_charges_e": {"Si42": 0.0, "Si49": 0.4}, "gap_eV": {"r²SCAN+rVV10": 1.79, "HSE06-D3(BJ)": 2.19}, "band_edges_from_the_vacuum_eV": {"r²SCAN+rVV10": {"highest_filled": -5.15, "lowest_empty": -3.36}, "HSE06-D3(BJ)": {"highest_filled": -5.43, "lowest_empty": -3.24}}, "dipole_e_Å": -0.05}, {"state": "the arriving gas", "is": "a molecule of H₂O", "lengths_Å": {"O88–H89": 0.96}, "stiff_vibrations_per_cm": [1629, 3778, 3882], "bonded_neighbours_Å": {"O88": "H89 0.96, H90 0.96", "H89": "O88 0.96"}, "hirshfeld_charges_e": {"O88": -0.31, "H89": 0.15}, "homo_lumo_gap_eV": {"r²SCAN+rVV10": 7.19, "HSE06-D3(BJ)": 7.95}}, {"state": "the adsorbed complex", "is": "a minimum off the path, the lowest that was found with the gas whole, which may lie at another site", "energy_eV": -0.49, "lengths_Å": {"O88–H89": 0.97, "O88–H87": 1.79, "H89–O80": 2.04}, "stiff_vibrations_per_cm": [1613, 2043, 3409, 3634, 3656, 3797, 3823], "bonded_neighbours_Å": {"O80": "H81 0.97, Si49 1.66", "H87": "O85 0.98", "O88": "H90 0.96, H89 0.97", "H89": "O88 0.97"}, "hirshfeld_charges_e": {"O80": -0.27, "H87": 0.12, "O88": -0.25, "H89": 0.13}, "gap_eV": {"r²SCAN+rVV10": 1.79, "HSE06-D3(BJ)": 2.19}, "dipole_e_Å": -0.1}, {"state": "the path's start", "is": "a minimum", "energy_eV": -0.45, "lengths_Å": {"Si49–O88": 3.62, "Si42–H89": 5.36, "O88–H89": 0.97, "Si49–Si42": 2.36}}, {"state": "the saddle", "is": "a saddle", "energy_eV": 1.0, "lengths_Å": {"Si49–O88": 1.83, "Si42–H89": 3.07, "O88–H89": 1.01, "Si49–Si42": 3.21}, "angles_deg": {"H89–O88–Si49": 107, "Si42–Si49–O88": 78, "O88–H89–Si42": 96, "Si49–Si42–H89": 44}, "stiff_vibrations_per_cm": [1605, 1982, 2841, 3294, 3598, 3709, 3838], "bonded_neighbours_Å": {"Si42": "Si37 2.39, Si34 2.40, Ge50 2.41", "Si49": "O80 1.62, O85 1.63, O82 1.63, O88 1.83", "O88": "H90 0.99, H89 1.01, Si49 1.83", "H89": "O88 1.01"}, "hirshfeld_charges_e": {"Si42": -0.09, "Si49": 0.55, "O88": -0.13, "H89": 0.12}, "gap_eV": {"r²SCAN+rVV10": 1.45, "HSE06-D3(BJ)": 1.83}, "dipole_e_Å": 0.34}, {"state": "the path's end", "is": "a minimum", "energy_eV": -1.58, "lengths_Å": {"Si49–O88": 1.63, "Si42–H89": 1.48, "O88–H89": 3.01, "Si49–Si42": 4.2}, "stiff_vibrations_per_cm": [2071, 2203, 3715, 3782, 3845, 3862], "bonded_neighbours_Å": {"Si42": "H89 1.48, Si37 2.35, Si34 2.37, Ge50 2.39", "Si49": "O80 1.63, O85 1.63, O88 1.63, O82 1.63", "O88": "H90 0.96, Si49 1.63", "H89": "Si42 1.48"}, "hirshfeld_charges_e": {"Si42": 0.06, "Si49": 0.55, "O88": -0.29, "H89": -0.07}, "gap_eV": {"r²SCAN+rVV10": 1.83, "HSE06-D3(BJ)": 2.23}, "dipole_e_Å": 0.07}, {"state": "the surface after the step", "is": "a minimum", "lengths_Å": {"Si42–H89": 1.49}, "stiff_vibrations_per_cm": [2093, 2181], "bonded_neighbours_Å": {"Si42": "H89 1.49, Si37 2.35, Si34 2.37, Ge50 2.39", "H89": "Si42 1.49"}, "hirshfeld_charges_e": {"Si42": 0.06, "H89": -0.07}, "gap_eV": {"r²SCAN+rVV10": 1.83, "HSE06-D3(BJ)": 2.23}, "band_edges_from_the_vacuum_eV": {"r²SCAN+rVV10": {"highest_filled": -5.07, "lowest_empty": -3.24}, "HSE06-D3(BJ)": {"highest_filled": -5.29, "lowest_empty": -3.06}}, "dipole_e_Å": 0.01}, {"state": "the leaving gas", "is": "a molecule of SiH₄O₄", "lengths_Å": {"Si49–O88": 1.63}, "stiff_vibrations_per_cm": [3857, 3858, 3862, 3867], "bonded_neighbours_Å": {"Si49": "O80 1.63, O88 1.63, O82 1.63, O85 1.63", "O88": "H90 0.96, Si49 1.63"}, "hirshfeld_charges_e": {"Si49": 0.55, "O88": -0.31}, "homo_lumo_gap_eV": {"r²SCAN+rVV10": 7.21, "HSE06-D3(BJ)": 7.93}}]}, "structures": {"about": "Positions in Å of the reacting groups and the atoms that hold them, with the vacuum along +z. The minima and saddles are r²SCAN+rVV10's. The slab is periodic in its plane, so two bonded atoms may be printed a cell apart.", "the path's start": "Si34 5.56 8.37 12.63; Si37 8.16 5.50 12.53; Si42 6.93 6.97 13.97; Si49 5.77 6.71 16.02; Ge50 8.88 7.85 15.10; O80 4.17 6.29 16.03; H81 3.62 6.98 16.43; O82 5.71 8.26 16.58; H84 6.55 8.64 16.86; O85 6.65 5.75 16.98; H87 6.19 4.98 17.38; O88 5.16 3.68 17.91; H89 4.33 3.80 17.44; H90 5.44 2.79 17.67", "the saddle": "Si34 5.61 8.27 12.72; Si37 8.17 5.57 12.52; Si42 6.86 6.78 14.11; Si49 5.57 6.70 17.05; Ge50 8.82 7.80 15.08; O80 3.98 6.42 17.04; H81 3.42 7.20 16.89; O82 5.73 8.25 16.57; H84 6.63 8.61 16.62; O85 6.45 6.67 18.42; H87 6.48 5.85 18.92; O88 5.85 4.93 16.70; H89 5.36 4.72 15.83; H90 6.77 4.62 16.55", "the path's end": "Si34 5.54 8.34 12.64; Si37 8.26 5.53 12.41; Si42 7.03 6.94 13.84; Si49 5.30 6.94 17.67; Ge50 8.84 7.81 15.13; O80 4.04 6.06 17.16; H81 4.11 5.64 16.29; O82 5.51 8.17 16.61; H84 6.36 8.62 16.67; O85 4.95 7.41 19.19; H87 4.03 7.60 19.39; O88 6.73 6.16 17.73; H89 6.26 6.06 14.76; H90 6.87 5.56 18.47"}, "run_times": ["relaxations with the learned potential PET-MAD and D3(BJ), 2 runs (81 to 87 atoms): 56 to 306 s each on 8 vCPUs (AMD EPYC).", "search for the lowest product with the learned potential PET-MAD and D3(BJ), 3 runs (84 to 90 atoms): 95 to 425 s each on 16 vCPUs (AMD EPYC, Intel Xeon).", "search for the step's paths with the learned potential PET-MAD and D3(BJ) (90 atoms): 2,856 s on 16 vCPUs (AMD EPYC).", "starts for a second search with the learned potential PET-MAD and D3(BJ) (90 atoms): 406 s on 8 vCPUs (AMD EPYC).", "searches for saddles and their ends with a learned potential, and not DFT (90 atoms): 105 s on one shared H100.", "first guesses at the step's saddles with the learned potential PET-MAD and D3(BJ) (90 atoms): 350 s on 16 vCPUs (AMD EPYC).", "relaxations with a learned potential, and not DFT (81 atoms): 16 s on one shared H100.", "checks of the proposed structures with the learned potential PET-MAD and D3(BJ) (90 atoms): 74 s on 8 vCPUs (AMD EPYC).", "single points of a molecule or a capped cluster in HSE06-D3(BJ), ωB97M-V, r²SCAN+rVV10, in a triple-zeta basis, in PySCF, 7 runs (3 to 23 atoms): 12 to 250 s each on 8 vCPUs (AMD EPYC, Intel Xeon).", "CCSD(T) of a molecule or a capped cluster in a triple-zeta basis, with MP2 in a quadruple-zeta one, in PySCF, 4 runs (20 to 23 atoms): 649 to 1,882 s each on 16 vCPUs (AMD EPYC).", "CCSD(T) of a molecule or a capped cluster in a triple-zeta basis, with MP2 in a quadruple-zeta one, in PySCF, 3 runs (3 to 14 atoms): 6 to 93 s each on 8 vCPUs (AMD EPYC, Intel Xeon)."]}